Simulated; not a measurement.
{"material": "amorphous Ta₅₂Al₃₅Zr₁₃ oxide", "family": "amorphous high-κ oxides", "design": {"base": "Ta", "second": "Zr", "second_percent": 13, "third": "Al", "third_percent": 35, "fourth": null, "fourth_percent": 0, "nitrogen": 0}, "nominal_atomic_percent": {"Al": 11.35, "O": 67.59, "Ta": 16.86, "Zr": 4.21}, "method": "One cell of this glass, which learned potentials quenched from the melt and DFT then relaxed. One cell's values scatter about the glass's. Springs kept the hot anions from pairing. So fast a quench leaves more disorder than a real glass has, and the composition may really crystallise or unmix. VASP then calculated the cells in r²SCAN+rVV10 at one k-point, without spin. A cell counts as relaxed if no force is over 0.15 eV/Å. A learned potential proposes how the ions follow a strain or a field, and directions in which it slides are pinned. That can leave one cell's modulus a fifth too high. The moduli are Voigt's averages, an upper bound. Neighbours are counted within 1.32 times the cation's usual distance to its three nearest anions, and their means are over the cations. The mean bond length averages each kind of bond's median. The formation energy is from the elements' crystals and molecules, whose runs had their own cutoff and k-meshes, with no correction. The electrons' responses are plain r²SCAN's. The spectrum is of independent electrons on a finer mesh, with the empty bands raised by HSE06's shift. Tauc's line is fitted where α is 30,000 to 200,000 per cm, and no gap is given where it ends well below the cells' lowest transitions. The index is at 633 nm, from ε∞ in a finite field, with that spectrum's dispersion.", "check_against_measurements": {"summary": "Against measurements on dense films and bulk glasses of oxides and oxynitrides, this method's mean error, and its root-mean-square error in a change, were: density 1% low and 5% (45 cases); Young's modulus 18% low and 21% (29 cases); index 1% high and 3% (34 cases); dielectric constant κ 3% low and 37% (76 cases); Tauc gap 13% low and 23% (31 cases, and 1 with no value). Over amorphous materials of all sorts, they were 1% high and 2% for 50 bond lengths, and 1% high and 13% for 53 coordination numbers. No formation energy or thermal conductivity was compared.", "properties": {"density": {"bar": "met", "least_change_taken_as_resolved": "12%"}, "Young's modulus": {"bar": "missed, with an error in a change of 21% (23% among films), against a bar of 11% and 64% for predicting no change", "least_change_taken_as_resolved": "26%"}, "refractive index": {"bar": "missed, with an error in a change of 4.1% among films, against a bar of 3.5% and 19% for predicting no change", "least_change_taken_as_resolved": "7%"}, "dielectric constant κ": {"bar": "missed, with an error in a change of 37% (45% among films), against a bar of 15% and 90% for predicting no change", "least_change_taken_as_resolved": "57%"}, "Tauc gap": {"bar": "missed, with an error in a change of 23%, against a bar of 9% and 39% for predicting no change", "least_change_taken_as_resolved": "26%"}, "mean bond length": {"bar": "missed, with an error in a change of 2.7% among films, against a bar of 2% and 22% for predicting no change", "least_change_taken_as_resolved": "4%"}, "mean coordination number": {"bar": "missed, with an error in a change of 13% (15% among films), against a bar of 10% and 69% for predicting no change", "least_change_taken_as_resolved": "17%"}}}, "atoms_in_the_cell": {"Al": 11, "O": 67, "Ta": 17, "Zr": 4}, "density_g_per_cm3": 6.161, "youngs_modulus_gpa": 100.759, "mean_coordination": 5.25, "mean_bond_length_angstrom": 1.922, "formation_energy_ev_per_atom": -3.136, "bulk_modulus_gpa": 66.466, "shear_modulus_gpa": 40.389, "failures": [], "structure_from_the_learned_potential": {"cubic_cell_side_angstrom": 10.957, "positions_angstrom": {"Al": [[0.818, 10.086, 10.718], [6.365, 9.841, 0.167], [6.504, 0.115, 8.194], [8.34, 5.274, 3.015], [4.003, 3.257, 5.407], [1.15, 3.467, 4.304], [7.281, 8.599, 8.164], [3.292, 0.486, 0.24], [6.202, 9.674, 5.306], [0.184, 5.99, 7.565], [10.18, 3.56, 1.856]], "O": [[9.863, 9.66, 5.184], [6.818, 7.084, 8.954], [1.254, 0.163, 4.631], [6.87, 8.191, 0.569], [1.282, 1.722, 7.892], [9.155, 8.365, 2.049], [7.965, 0.968, 8.787], [7.602, 4.744, 9.571], [3.684, 1.621, 1.627], [3.027, 5.518, 9.21], [1.698, 0.088, 0.941], [10.697, 6.974, 5.892], [2.044, 8.422, 5.693], [8.975, 2.98, 0.484], [6.233, 4.562, 0.736], [10.539, 0.142, 9.967], [6.423, 9.928, 2.258], [9.83, 0.953, 6.796], [8.345, 1.337, 4.637], [1.196, 5.175, 4.429], [8.76, 3.544, 3.183], [0.321, 3.837, 0.284], [3.46, 2.943, 7.027], [1.382, 6.294, 0.853], [5.639, 2.655, 5.133], [6.034, 2.234, 10.674], [9.984, 5.357, 2.1], [4.733, 8.769, 5.441], [0.597, 4.407, 6.847], [3.923, 8.042, 8.108], [5.159, 1.078, 7.886], [7.677, 0.147, 0.413], [0.466, 7.65, 3.064], [5.096, 6.48, 10.629], [0.462, 9.867, 7.602], [7.547, 9.006, 4.392], [1.231, 7.337, 8.038], [10.496, 0.635, 2.878], [0.566, 5.25, 9.264], [5.493, 5.299, 7.661], [4.234, 5.015, 5.335], [9.723, 3.007, 8.624], [2.185, 9.73, 9.616], [3.319, 10.611, 3.11], [4.767, 10.549, 0.607], [6.866, 9.921, 6.909], [3.376, 3.887, 0.255], [9.179, 6.448, 10.851], [7.506, 6.286, 1.813], [5.998, 2.039, 2.448], [3.021, 10.634, 6.989], [7.832, 7.411, 6.679], [0.165, 8.566, 0.229], [2.694, 2.603, 4.368], [8.924, 9.142, 8.427], [3.21, 1.478, 9.799], [6.712, 4.832, 3.88], [7.967, 3.914, 6.177], [5.38, 0.074, 4.477], [9.46, 5.738, 8.069], [10.893, 2.464, 5.182], [5.783, 7.328, 3.327], [0.698, 2.931, 2.678], [6.365, 9.736, 9.344], [3.182, 6.861, 3.655], [8.616, 6.746, 4.018], [4.331, 4.379, 2.613]], "Ta": [[5.119, 0.355, 2.6], [2.149, 8.895, 7.91], [1.825, 4.927, 10.701], [7.313, 8.182, 2.579], [7.796, 1.741, 10.548], [10.151, 0.543, 4.689], [1.476, 6.987, 4.424], [9.108, 7.907, 5.373], [7.008, 6.207, 10.89], [4.567, 6.423, 8.816], [9.921, 10.67, 8.275], [10.457, 7.214, 1.289], [10.889, 2.707, 7.179], [7.379, 3.021, 4.635], [3.313, 1.377, 7.96], [4.946, 3.291, 1.137], [4.827, 5.736, 3.764]], "Zr": [[7.546, 5.408, 7.585], [1.65, 1.031, 2.833], [3.255, 9.943, 5.057], [9.716, 4.577, 9.917]]}}, "structure_relaxed_by_dft": {"cubic_cell_side_angstrom": 10.904, "positions_angstrom": {"Al": [[0.811, 10.067, 10.634], [6.37, 9.823, 0.179], [6.426, 0.084, 8.148], [8.314, 5.251, 3.01], [3.983, 3.263, 5.416], [1.146, 3.444, 4.323], [7.229, 8.519, 8.122], [3.274, 0.481, 0.209], [6.166, 9.608, 5.271], [0.178, 5.957, 7.531], [10.153, 3.54, 1.857]], "O": [[9.825, 9.6, 5.193], [6.773, 7.012, 8.919], [1.244, 0.147, 4.605], [6.849, 8.158, 0.561], [1.206, 1.736, 7.842], [9.147, 8.36, 2.027], [7.911, 0.906, 8.672], [7.565, 4.689, 9.545], [3.681, 1.613, 1.614], [3.014, 5.481, 9.119], [1.684, 0.099, 0.926], [10.645, 6.928, 5.88], [2.032, 8.383, 5.701], [8.944, 2.996, 0.514], [6.254, 4.545, 0.781], [10.435, 0.151, 9.923], [6.443, 9.917, 2.221], [9.741, 0.936, 6.741], [8.277, 1.279, 4.576], [1.178, 5.153, 4.367], [8.745, 3.528, 3.186], [0.359, 3.8, 0.297], [3.418, 2.972, 7.036], [1.403, 6.275, 0.841], [5.614, 2.66, 5.154], [6.043, 2.248, 10.598], [9.952, 5.34, 2.072], [4.706, 8.685, 5.415], [0.548, 4.374, 6.78], [3.909, 8.018, 8.078], [5.089, 1.057, 7.863], [7.671, 0.204, 0.359], [0.476, 7.645, 3.036], [5.047, 6.439, 10.595], [0.449, 9.838, 7.595], [7.532, 8.967, 4.381], [1.207, 7.31, 8.025], [10.442, 0.629, 2.833], [0.577, 5.187, 9.202], [5.473, 5.227, 7.614], [4.173, 5.025, 5.325], [9.586, 2.936, 8.667], [2.216, 9.775, 9.558], [3.301, 10.539, 3.062], [4.763, 10.523, 0.59], [6.818, 9.841, 6.873], [3.413, 3.89, 0.247], [9.139, 6.432, 10.787], [7.504, 6.272, 1.814], [5.982, 2.055, 2.479], [2.984, 10.596, 6.932], [7.731, 7.316, 6.641], [0.19, 8.529, 0.173], [2.689, 2.583, 4.389], [8.892, 9.012, 8.365], [3.157, 1.548, 9.773], [6.694, 4.817, 3.895], [8.03, 3.81, 6.168], [5.331, 0.062, 4.468], [9.406, 5.699, 8.052], [10.811, 2.438, 5.151], [5.757, 7.327, 3.291], [0.72, 2.919, 2.68], [6.34, 9.661, 9.306], [3.165, 6.877, 3.631], [8.598, 6.718, 4.0], [4.311, 4.364, 2.621]], "Ta": [[5.097, 0.355, 2.58], [2.136, 8.866, 7.857], [1.846, 4.9, 10.639], [7.312, 8.151, 2.561], [7.819, 1.788, 10.411], [10.105, 0.525, 4.654], [1.456, 6.962, 4.414], [9.043, 7.863, 5.384], [6.968, 6.179, 10.848], [4.563, 6.39, 8.763], [9.808, 10.603, 8.233], [10.442, 7.192, 1.265], [10.726, 2.697, 7.152], [7.356, 2.981, 4.605], [3.241, 1.389, 7.934], [4.958, 3.268, 1.144], [4.796, 5.739, 3.756]], "Zr": [[7.504, 5.314, 7.545], [1.631, 1.024, 2.798], [3.245, 9.893, 5.011], [9.682, 4.567, 9.912]]}}, "run_times": ["melt and quench on the learned potential PET-MAD-S 1.6 (with VASP's single points, to correct its pressure), 6 runs (98 to 102 atoms): 7,859 to 9,002 s each on 4 vCPUs (AMD EPYC).", "r²SCAN+rVV10 relaxation in VASP, 6 runs (98 to 102 atoms): 445 to 1,576 s each on 16 vCPUs (AMD EPYC, Intel Xeon).", "r²SCAN response to a field in VASP, 4 runs (98 to 102 atoms): 1,772 to 3,295 s each on 16 vCPUs (AMD EPYC).", "r²SCAN+rVV10 force constants in VASP, 4 runs (98 to 102 atoms): 566 to 738 s each on 16 vCPUs (AMD EPYC).", "r²SCAN+rVV10 elastic constants in VASP, 6 runs (98 to 102 atoms): 838 to 2,524 s each on 16 vCPUs (AMD EPYC, Intel Xeon).", "HSE06 levels in VASP, 4 runs (98 to 102 atoms): 187 to 270 s each on 16 vCPUs (AMD EPYC).", "r²SCAN optical spectrum in VASP, 4 runs (98 to 102 atoms): 585 to 931 s each on 16 vCPUs (AMD EPYC)."]}